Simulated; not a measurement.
{"formula": "Gd3CoAlS7", "space_group": "P6_3", "property": "band gap", "method": {"name": "HSE06, without phonons or spin–orbit coupling", "program": "dft", "known_error": "In our tests on 44 magnetic insulators of 3d metals, HSE06 missed the measured gap, mostly an edge of absorption, by 0.7 eV on average, and was usually too wide."}, "notes": ["The least direct gap is taken within one spin.", "HSE06 can open a false gap in a magnetic chalcogenide, pnictide or intermetallic compound of V, Cr, Fe, Co or Ni that is really a metal, or make a real gap far too wide: in one of our tests three times the measured one.", "HSE06 with spin–orbit coupling isn't set up here for magnets.", "The remaining notes are on the crystal's structure and ground state.", "r²SCAN can choose the wrong magnetic order, or give one to a crystal that really has none."], "caution": "The crystal's structure or ground state is in some doubt; see the notes after the results.", "structure": {"cell": {"a": 9.683, "c": 6.156}, "sites": [["Gd", "6c", 0.154, 0.377, 0], ["Co", "2a", 0, 0, 0.3243], ["Al", "2b", "1/3", "2/3", 0.4249], ["S", "2b", "1/3", "2/3", 0.7867], ["S", "6c", 0.0919, 0.5698, 0.2732], ["S", "6c", 0.0998, 0.2334, 0.5886]], "relaxed_in": "r²SCAN", "starting_structure": "a calculated one from the Open Quantum Materials Database"}, "values": {"band_gap_eV": 2.28, "gap_type": "between opposite spins", "valence_top_at": "M", "conduction_bottom_at": "M", "least_direct_gap_eV": 2.51, "least_direct_gap_at": "Γ", "band_gap_with_spin_orbit_eV": null}, "ground_state": {"method": "r²SCAN", "program": "dft", "energy_above_hull_meV_per_atom": 21, "band_gap_eV": 0.65, "magnetic_order": "ferrimagnetic", "kind_of_order_is_decided_in_this_method": false}, "notes_on_the_results": {"notes": ["The valence top is in the majority spin, and the conduction bottom in the other.", "The remaining notes are on the crystal's structure and ground state.", "The magnetic order is undecided, since the lowest states are too close to rank with confidence.", "In its magnetic order, a distortion shifts atoms by up to 0.02 Å, which is averaged out in the structure that is given."]}, "run_times": {"this_property": ["HSE06 single point with band energies (24 atoms, 20 k-points, bands at 8 k-points, spin-polarised): 6.1 min on 16 vCPUs (AMD EPYC)."]}}